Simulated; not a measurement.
{"formula": "Sc6SnSi2Se3", "space_group": "C2/m", "property": "relaxed structure and formation energy", "method": {"name": "r²SCAN", "program": "dft", "known_error": "On compounds other than oxides and halides in our tests, it missed measured formation enthalpies by 0.06 eV per atom and volumes by 1.6% on average. Its competing phases and elements may have used any of our builds. Put on one zero, their energies agreed within 0.13 meV per atom in nine of ten, but about one magnetic run in fifty ended in another state."}, "notes": ["A learned potential took the relaxation's first steps, and DFT finished it. No distortion of lower symmetry was looked for, except any that an order of spins or orbitals brings, so the crystal may be unstable against one.", "The values with spin–orbit coupling rest on a further run, with no atom moved. All the others leave it out.", "The hull is built from a list of measured and predicted phases of these elements, in the same method. Most of those were relaxed by a learned potential and then loosely by DFT, which in a few left the potential's cell as it was.", "In our tests the cohesive energies of 22 transition metals missed by 0.4 eV per atom on average, and a compound carries its elements' errors in proportion.", "The states at the Fermi level are averaged over about 0.1 eV.", "A label such as Sc1 counts that element's sites, in the structure's order.", "Our list of phases has no other structure of this formula, so none was compared."], "structure": {"cell": {"a": 17.241, "b": 3.877, "c": 7.964, "beta": 104.59}, "sites": [["Sc", "4i", 0.171, 0, 0.0981], ["Sc", "4i", 0.1722, 0, 0.5742], ["Sc", "4i", 0.4959, 0, 0.7378], ["Sn", "2a", 0, 0, 0], ["Si", "4i", 0.3335, 0, 0.6665], ["Se", "2c", 0, 0, 0.5], ["Se", "4i", 0.3342, 0, 0.1687]], "relaxed_in": "r²SCAN", "before_relaxation": {"source": "a calculated one from the Alexandria database", "space_group": "C2/m", "cell": {"a": 17.235, "b": 3.869, "c": 7.976, "beta": 104.67}, "sites": [["Sc", "4i", 0.1723, 0, 0.0986], ["Sc", "4i", 0.172, 0, 0.5744], ["Sc", "4i", 0.4958, 0, 0.735], ["Sn", "2a", 0, 0, 0], ["Si", "4i", 0.3336, 0, 0.667], ["Se", "2c", 0, 0, 0.5], ["Se", "4i", 0.335, 0, 0.1688]]}}, "values": {"formation_energy_eV_per_atom": -1.278, "energy_above_hull_meV_per_atom": 70, "cohesive_energy_eV_per_atom": 4.97, "band_gap_eV": 0.0, "states_at_fermi_level_per_eV_per_atom": 0.23, "unenhanced_sommerfeld_coefficient_mJ_per_K2_per_mol_of_atoms": 0.54, "density_g_per_cm3": 4.39, "volume_Å3_per_atom": 21.47, "magnetic_order": "none", "formation_energy_with_spin_orbit_eV_per_atom": -1.278, "band_gap_with_spin_orbit_eV": 0.0, "states_at_fermi_level_with_spin_orbit_per_eV_per_atom": 0.23, "dimensions_of_bonding": 3, "is_polar": false, "nearest_neighbours_Å": {"Sc–Si": 2.69, "Sc–Se": 2.72, "Sc–Sn": 2.84}, "neighbours": {"Sc1": "2 Si at 2.71 Å, 3 Se (1 at 2.73 and 2 at 2.86 Å) and 1 Sn at 2.85 Å", "Sc2": "3 Si (1 at 2.69 and 2 at 2.71 Å) and 3 Se (2 at 2.84 and 1 at 2.88 Å)", "Sc3": "1 Si at 2.71 Å, 3 Se (2 at 2.72 and 1 at 2.84 Å) and 2 Sn at 2.84 Å", "Sn": "6 Sc (4 at 2.84 and 2 at 2.85 Å) [octahedron, angles 86 to 94°]", "Si": "6 Sc (1 at 2.69 and 5 at 2.71 Å) [octahedron, angles 87 to 94°]", "Se1": "6 Sc (4 at 2.72 and 2 at 2.88 Å) [SeSc₆ octahedron, angles 86 to 94°]", "Se2": "6 Sc (1 at 2.73, 3 at 2.84 and 2 at 2.86 Å) [SeSc₆ octahedron, angles 85 to 94°]"}, "shortest_distances_of_other_pairs_Å": {"Sc–Sc": 3.74, "Sn–Sn": 3.88, "Si–Si": 3.88, "Sn–Si": 3.9}, "lowest_mixture_of_other_formulas": [{"formula": "Sc5Se6", "space_group": "C2/m", "share_of_atoms": 0.306, "formation_energy_eV_per_atom": -1.941, "structure_is_from": "Alexandria"}, {"formula": "ScSi", "space_group": "Cmcm", "share_of_atoms": 0.278, "formation_energy_eV_per_atom": -0.87, "structure_is_from": "the Materials Project"}, {"formula": "Sc5Sn3Se", "space_group": "P6_3/mcm", "share_of_atoms": 0.25, "formation_energy_eV_per_atom": -1.023, "structure_is_by_analogy": true}, {"formula": "Sc3SiSe2", "space_group": "C2/c", "share_of_atoms": 0.167, "formation_energy_eV_per_atom": -1.545, "structure_is_from": "Alexandria"}], "energy_above_that_mixture_meV_per_atom": 70}, "notes_on_the_results": {"notes": ["Through its 3 Se, each Sc shares edges with 3 Sc, and corners with 9 Sc (Sc–Se–Sc 85 to 180°). That count leaves out Sn and Si.", "The formation energy is relative to hcp Sc (ferromagnetic in r²SCAN, unlike the real metal; the moments lower that metal by about 40 meV per Sc atom), grey Sn, diamond Si and trigonal Se.", "No lower state came from starting with parallel spins."]}, "run_times": {"relaxation_and_ground_state": ["The learned potential PET-MAD, first guess at the structure, which DFT may not use (12 atoms): 10 s on 4 vCPUs (Intel Xeon).", "r²SCAN single point, 2 runs (12 atoms): 16 s (135 k-points, light settings) and 18 s (36 k-points, spin-polarised) on 4 vCPUs (Intel Xeon).", "r²SCAN single point, 3 runs (12 atoms): from 9 s to 19 s (both of those: 135 k-points, spin-polarised, light settings) on 16 vCPUs, summing to 40 s.", "r²SCAN relaxation, 2 runs (12 atoms): 13 s (405 k-points, 4 steps) and 18 s (160 k-points, 5 steps) on 16 vCPUs.", "r²SCAN single point with band energies (12 atoms, 200 k-points, bands at 282 k-points): 20 s on 16 vCPUs (Intel Xeon).", "r²SCAN single point with density of states (12 atoms, 80 k-points, 640-point k-mesh for the density of states): 10 s on 16 vCPUs (AMD EPYC).", "r²SCAN+SOC single point with density of states (12 atoms, 80 k-points, 640-point k-mesh for the density of states): 26 s on 16 vCPUs (AMD EPYC).", "Together these used 37 vCPU-minutes."]}}